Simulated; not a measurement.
{"fragment": "CCHCHCHCCHCH2CO", "formula": "C8H6O", "face": "Rh(111)", "about": "Part of a network of reactions for the thermal atomic layer deposition of Rh on itself. The slab was cut from the crystal at rev-vdW-DF2's lattice (a = 3.811 Å), and is 6.6 Å thick, with its lowest 50% of atoms held. In rev-vdW-DF2's tests of this slab with Cl, CO and an adatom, a finer k-mesh than the energies' moved an energy of adsorption by up to 0.01 eV (0.6%), a wider cell (where the site was the same) by 0.04 eV (2.1%), and more held layers by 0.06 eV (3.0%), where the percentages are of those energies' mean size. The clean slab has no moment in rev-vdW-DF2, but r²SCAN+rVV10 has a magnetic state that is 3 meV an atom lower, which isn't used.", "method": "Plane-wave PAW DFT. rev-vdW-DF2 made the structures and vibrations, from starts that learned potentials proposed, and r²SCAN+rVV10, optB88-vdW and RPBE are single points on those structures. optB88-vdW is close kin to rev-vdW-DF2, so their agreement shows little, and RPBE has no dispersion, so it binds large fragments too weakly. A star marks what is adsorbed. Each fragment is alone in its cell on a clean face, where a film that grows is crowded and rough. Energies are electronic, with no zero-point energy unless they say so. The slab is Rh64, with its lowest 32 atoms held, in a cell of 1.01 nm² by 22.5 Å, with a dipole correction. Its k-mesh is 2×2 shifted for structures and 3×3 shifted for energies, which are extrapolated from a Gaussian smearing of 0.2 eV. Each energy had a search for lower electronic states. rev-vdW-DF2's also tested for a magnet, and the other methods have spin only where it found one. Free molecules and solids were relaxed in rev-vdW-DF2 too, in cells and meshes of their own, and each method has one cutoff for them and the slab. Atoms count as bonded within 1.22 times the sum of their covalent radii plus 0.1 Å, and hollows of different stacking aren't told apart. Wavenumbers are with the slab held still, so by the reduced mass the stretch of a bond to one of its atoms is too low, by up to about half where that atom is much the lighter.", "search": "The learned potential PET-MAD relaxed 112 starts, which were made by docking it at random sites. It then tried 96 changes to the lowest. Another learned potential relaxed 144 more starts. DFT relaxed 5 of the proposed structures.", "known_errors": ["Against 9 binding energies of H, O and small molecules on Ru, Rh and Ir, derived from measurements, the mean absolute error was 0.33 eV (29% of the mean size) in rev-vdW-DF2, 0.49 (43%) in r²SCAN+rVV10, 0.33 (29%) in optB88-vdW and 0.29 (25%) in RPBE. In rev-vdW-DF2, all of them were too strong. RPBE's error is mostly that of NH₃ and two alkanes, which it binds too weakly or not at all. In rev-vdW-DF2, 7 differences between them of over 0.2 eV (0.61 on average) were 25% off, and 100% had the right sign. So rev-vdW-DF2 missed our pass mark (0.2 eV and 25%, with differences under 50% off and 85% right in sign). Trends between faces are barely tested. No measured case had a halogen, a precursor or a large ligand, or was on Mo or a compound.", "A random 75 early fragments were searched again, about three times as hard and from another seed. In rev-vdW-DF2 that found a state over 0.1 eV lower (3% of a mean formation energy) in 6 of them, by at most 0.8 eV. The larger ones among them had had about 50 to 65 starts on PET-MAD, where later ones have 112."], "first_starts_that_became_something_else_on_PET-MAD": {"cyclo[C(O)CH(CHC)CHCCHCH2]*": 3, "cyclo[C(CHCH2CO)CCHCHCH]*": 2, "cyclo[CCH(CHCCHCH2CO)CH]*": 1, "CCHCHCCCHCH2CO* + H*": 1, "others": 1}, "formation_energy_eV": {"reaction": "8 CH4(g) + H2O(g) → CCHCHCHCCHCH2CO* + 14 H2(g)", "rev-vdW-DF2": 7.32, "r²SCAN+rVV10": 8.05, "optB88-vdW": 7.46, "RPBE": 10.68, "range": "3.36 eV, 40% of their mean size (0.73 eV without RPBE)", "signs": "agree"}, "in_rev-vdW-DF2": {"bonded": "C to 3 Rh (×2); C to 1 Rh (×4); C to 2 Rh; O to 1 Rh", "bonds_to_the_slab_Å": {"C1–Rh(s)": [1.92, 1.98, 2.1], "C2–Rh(s)": [2.16], "C4–Rh(s)": [2.48], "C6–Rh(s)": [2.14], "C8–Rh(s)": [2.04, 2.25, 2.46], "C9–Rh(s)": [2.12], "C14–Rh(s)": [2.05, 2.12], "O15–Rh(s)": [2.11]}, "own_bonds_Å": {"C1–C2": 1.42, "C2–C4": 1.43, "C4–C6": 1.44, "C6–C8": 1.46, "C8–C9": 1.44, "C9–C11": 1.52, "C11–C14": 1.52, "C14–O15": 1.29}, "bader_charge_e": -0.88, "bader_charges_e": {"C1": -0.32, "C2": -0.05, "C4": -0.05, "C6": -0.07, "C8": -0.18, "C9": -0.07, "C11": 0.05, "C14": 0.54, "O15": -1.01}, "work_function_eV": {"clean": 5.43, "with_it": 4.49}, "d_band_centre_of_the_bonded_atoms_when_clean_eV": -1.77, "largest_move_of_a_slab_atom_Å": 0.27, "wavenumbers_cm-1": "119 142 173 209 215 267 282 329 339 367 409 421 474 481 507 558 575 591 758 792 816 831 861 904 944 953 1015 1054 1137 1158 1161 1201 1236 1257 1320 1346 1372 1379 1388 2894 2938 2959 2985 3051 3065", "poses_and_their_eV_above_it_on_the_structures_mesh": [["C to 3 Rh (×2); C to 1 Rh (×4); C to 2 Rh; O to 1 Rh", 0.0], ["C to 3 Rh; C to 1 Rh (×3); C to 2 Rh (×2); O to 1 Rh", 0.06], ["C to 3 Rh; C to 1 Rh (×5); C to 2 Rh; O to 1 Rh", 0.06], ["C to 3 Rh; C to 1 Rh (×4); C to 2 Rh", 0.3]], "structure_Å": "C1 0.00 0.00 1.34; C2 0.99 0.54 2.21; H3 0.84 1.48 2.74; C4 2.23 -0.15 2.33; H5 3.05 0.37 2.82; C6 2.39 -1.57 2.13; H7 3.21 -2.02 2.72; C8 1.30 -2.44 1.72; C9 1.27 -3.81 2.18; H10 2.18 -4.11 2.72; C11 0.04 -4.55 2.69; H12 -0.61 -3.86 3.27; H13 0.36 -5.35 3.38; C14 -0.82 -5.19 1.62; O15 -1.85 -5.87 1.99; Rh(s) 1.54 0.76 0.13; Rh(s) -1.27 0.73 0.09; Rh(s) 0.11 -1.66 0.27; Rh(s) 2.92 -1.62 0.06; Rh(s) 1.54 -3.96 0.08; Rh(s) 0.17 -6.26 0.09; Rh(s) -1.23 -3.94 0.04; Rh(s) -2.57 -6.27 0.05"}, "run_times": ["a search for a fragment's poses with the learned potential PET-MAD (79 atoms): 512 s on 16 vCPUs (AMD EPYC).", "relaxations with a learned potential, and not DFT (79 atoms): 17 s on one shared H100.", "rev-vdW-DF2 relaxation of a slab, 6 runs (64 to 79 atoms): 27 to 449 s each on 16 vCPUs (AMD EPYC, Intel Xeon).", "rev-vdW-DF2 single point on a slab, with a search for lower electronic states, 4 runs (64 to 79 atoms): 21 to 254 s each on 16 vCPUs (AMD EPYC).", "r²SCAN+rVV10 single point on a slab, with a search for lower electronic states, 2 runs (64 to 79 atoms): 103 to 141 s each on 16 vCPUs (AMD EPYC).", "optB88-vdW single point on a slab, with a search for lower electronic states, 2 runs (64 to 79 atoms): 43 to 53 s each on 16 vCPUs (AMD EPYC).", "RPBE single point on a slab, with a search for lower electronic states, 2 runs (64 to 79 atoms): 26 to 41 s each on 16 vCPUs (AMD EPYC).", "rev-vdW-DF2 force constants of an adsorbate by finite differences in the DFT code, 3 runs (79 atoms): 363 to 576 s each on 16 vCPUs (AMD EPYC, Intel Xeon)."]}